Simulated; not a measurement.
{"formula": "RhCu6Au2", "space_group": "P6/mmm", "property": "plasma frequency and Fermi velocity", "method": {"name": "r²SCAN", "program": "The DFT code and BoltzTraP2 26.3.1", "known_error": "In our tests on 28 metals, its plasma frequencies missed the measured ones by 13% in the median and were mostly too high, most of all in the magnets Fe and FeSn, at 1.7 and 2.6 times the measured."}, "notes": ["BoltzTraP2 interpolated the bands from 2685 irreducible k-points. The sums over the Fermi surface are at 300 K, without spin–orbit coupling. The plasma frequency is Drude's, unscreened. All electrons are taken to have one mean free path λ, which isn't calculated. Correlations that make electrons heavier are left out.", "These are the figures of the magnetic order that is given, and can change much with that order.", "The remaining notes are on the crystal's structure and ground state.", "The magnetic orders were compared without spin–orbit coupling, which is strong on Rh, and can change which is lowest."], "caution": "The crystal's structure or ground state is in some doubt; see the notes after the results.", "structure": {"cell": {"a": 7.219, "c": 2.642}, "sites": [["Rh", "1a", 0, 0, 0], ["Cu", "6k", 0.3287, 0, 0.5], ["Au", "2c", "1/3", "2/3", 0]], "relaxed_in": "r²SCAN", "starting_structure": "a calculated one from the Alexandria database"}, "values": {"plasma_frequency_eV": 5.09, "rms_fermi_velocity_1e5_m_per_s": 5.66, "resistivity_times_mean_free_path_1e-16_ohm_m2": 11.8, "lowest_plasma_frequency_eV": 4.54, "highest_plasma_frequency_eV": 6.04, "resistivity_times_mean_free_path_along_best_axis_1e-16_ohm_m2": 7.4, "resistivity_times_mean_free_path_along_worst_axis_1e-16_ohm_m2": 16.7}, "ground_state": {"method": "r²SCAN", "program": "dft", "energy_above_hull_meV_per_atom": 84, "magnetic_order": "antiferromagnetic", "kind_of_order_is_decided_in_this_method": false}, "notes_on_the_results": {"notes": ["The plasma frequency is 4.54 eV in the ab plane and 6.04 along c, with a root mean square of 5.09. On their own k-mesh, these sums have 0.41 states per eV and atom at the Fermi level.", "The resistivity times λ is 16.7 × 10⁻¹⁶ Ω m² in the ab plane and 7.40 along c, with a harmonic mean of 11.8.", "The remaining notes are on the crystal's structure and ground state.", "The magnetic order is undecided, since the lowest states are too close to rank with confidence. DFT often gives a metal weak moments that the real one lacks, so this one's may not be real."]}, "run_times": {"this_property": ["r²SCAN single point with band energies, 29 runs (18 atoms, 456 k-points, spin-polarised): from 44 s (bands at 72 k-points) to 2.4 min (bands at 160 k-points) on 16 vCPUs, summing to 38 min.", "BoltzTraP2, band interpolation and Boltzmann transport, 5 runs (18 atoms, 32 bands): from 13 s (72 irreducible k-points) to 1.8 min (2,685 irreducible k-points) on 4 vCPUs (AMD EPYC), summing to 3.4 min.", "Together these used 10 vCPU-hours."]}}